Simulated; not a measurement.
{"formula": "Tl2PaWO6", "space_group": "Fm-3m", "property": "magnetic ground state among collinear orders", "method": {"name": "r²SCAN", "program": "dft", "known_error": "On oxides and halides that come out as metals without a U in our tests, it told rightly whether a magnet has a net moment or is an antiferromagnet in 25 of 44, and gave moments to 32 of 38 that have no magnetic order. Its competing phases and elements may have used any of our builds. Put on one zero, their energies agreed within 0.13 meV per atom in nine of ten, but about one magnetic run in fifty ended in another state."}, "notes": ["The moments are spins alone, and a site's is that within a sphere whose radius is about 0.4 of its atom's shortest bond. That holds only a third to three quarters of a 4d or 5d ion's spin.", "The values with spin–orbit coupling rest on a further run, with no atom moved and the spins started along c. All the others leave it out.", "The polarisation is averaged over about 0.1 eV.", "Few compounds of Pa have been made, so a missing competing phase is likelier than usual.", "Without a U, r²SCAN can turn an insulating oxide or halide with moments into a metal.", "The magnetic orders were compared without spin–orbit coupling, which is strong on W, and can change which is lowest.", "r²SCAN can give a metal moments that are too large, or that the real one lacks, and can choose the wrong order."], "caution": "Some of these results are doubtful; see the notes after them.", "structure": {"cell": {"a": 8.374}, "sites": [["Tl", "8c", 0.25, 0.25, 0.25], ["Pa", "4a", 0, 0, 0], ["W", "4b", 0.5, 0.5, 0.5], ["O", "24e", 0.2656, 0, 0]], "relaxed_in": "r²SCAN", "starting_structure": "a calculated one from the Alexandria database"}, "values": {"magnetic_order": "ferromagnetic", "kind_of_order_is_decided_in_this_method": true, "net_moment_μB_per_formula_unit": 1.0, "magnetisation_T": 0.079, "site_moments_μB": {"Pa": 0.23, "W": 0.34}, "spin_polarisation_at_fermi_level_percent": 100, "whole_band_gap_of_the_insulating_spin_eV": 2.15, "with_spin_orbit": {"sizes_of_spin_moments_μB": {"Pa": 0.18, "W": 0.31}, "net_spin_moment_μB_per_formula_unit": 0.88}, "without_it_on_the_same_k_points": {"sizes_of_spin_moments_μB": {"Pa": 0.22, "W": 0.34}, "net_spin_moment_μB_per_formula_unit": 1.0}, "list_of_orders": [{"order": "parallel spins", "energy_meV_per_magnetic_atom": 0}, {"order": "spins opposed in 1/6 of the Pa–W pairs at 4.19 Å and 1/3 of the W–W pairs at 5.92 Å", "energy_meV_per_magnetic_atom": 12.6}, {"order": "spins opposed in half of the W–W pairs at 5.92 Å (no moment on Pa)", "energy_meV_per_magnetic_atom": 18.2}]}, "ground_state": {"method": "r²SCAN", "program": "dft", "energy_above_hull_meV_per_atom": 104}, "notes_on_the_results": {"notes": ["By their coarse meshes of k-points, the list's energies can be several meV off.", "The pairs that O bridges at over 140° are Pa–O–W at 4.19 Å (180°).", "This is the lowest state found from seven collinear starts. The list's distances and energies, per Pa or W atom, are from rougher runs with fewer k-points, on the structure relaxed from parallel spins. With the full k-points, and relaxed only where that promised a gain, the best other state of short period (spins opposed in half of the W–W pairs at 5.92 Å) lies 22 meV per Pa or W atom higher. An order that turns over less often, as with two layers up and two down, or unevenly, as with one spin in four, lies closer to parallel spins, at +12.1 meV per Pa or W atom with the full k-points, but isn't counted as the best other state. The list leaves out further states, from +21 up.", "The W ions lie on a symmetry axis and, by a rough count from the net moment, may have their d level partly filled, and no run started from a Jahn–Teller distortion that alternates from ion to ion. So r²SCAN could have missed a gap that needs such a distortion, or an order of the orbitals or charges.", "It is a half-metal, with its gap in the minority spin."]}}